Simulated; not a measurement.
{"formula": "W3Fe3N", "space_group": "Fd-3m", "property": "surface energy and work function", "of": {"face": "(1 1 1)", "terminations": ["3 W, with FeN3 at 0.46 Å beneath it as cut", "3 Fe, with 3 W at 0.18 Å beneath it as cut"]}, "method": {"name": "r²SCAN on a slab", "program": "dft", "known_error": "In our r²SCAN tests on four faces of Fe and Ni, work functions were 0.25 to 1.0 eV too low, and Fe's mean surface energy matched measurement; other magnets' are untested."}, "notes": ["The slab was started in the crystal's magnetic order, and no other was tried at the face.", "The surface stress is rough: in our test on one face of a metal, it went from 0.8 to 1.9 N/m with the mesh and the thickness.", "The moments are sizes, for each element's outermost atoms, however deep those lie. Each is within a sphere whose radius is about 0.4 of its atom's shortest bond, so a change in that bond at the face changes the value by that alone.", "The cut breaks 28.0 W–Fe (2.67 to 2.79 Å), 22.4 W–W (2.91 to 3.10 Å), 5.6 Fe–Fe (2.40 Å) and 5.6 W–N (2.12 Å) bonds per nm², for the two new faces together.", "The slab's two sides differ, so its energy and stress are their means, and any pair of numbers is in the order of the terminations.", "The slab is bare and stoichiometric. A learned potential (PET-OMat) chose its cut and starting positions, from which r²SCAN relaxed it, with its middle held. A reconstruction may have been missed, and no other thickness was tried.", "The values leave out spin–orbit coupling.", "The remaining notes are on the crystal's structure and ground state.", "r²SCAN can give a metal moments that are too large, or that the real one lacks, and can choose the wrong order.", "r²SCAN puts the magnetic metals Cr, Fe and Co too low in energy beside many of their compounds, so this crystal's energy above the hull may be too high."], "values": {"mean_surface_energy_J_per_m2": 2.54, "work_function_eV": [4.16, 4.47], "mean_tensile_surface_stress_averaged_over_directions_N_per_m": 2.7, "outer_atoms_move_out_from_slab_middle_A": [{"W": -0.32}, {"Fe": 0.16}], "moment_within_spheres_of_topmost_atoms_μB": [{"Fe": 3.28}, {"Fe": 3.03}], "their_moment_within_spheres_in_the_crystal_μB": [{"Fe": 2.57}, {"Fe": 2.69}]}, "structure": {"origin_choice": 2, "cell": {"a": 11.128}, "sites": [["W", "48f", 0.4282, 0.125, 0.125], ["Fe", "16c", 0, 0, 0], ["Fe", "32e", 0.2069, 0.2069, 0.2069], ["N", "16d", 0.5, 0.5, 0.5]], "relaxed_in": "r²SCAN", "starting_structure": "a calculated one from the Materials Project", "slab": {"atoms": 56, "thickness_A": 12.9, "surface_cell": {"a": 7.87, "b": 7.87, "gamma": 120.0}}}, "ground_state": {"method": "r²SCAN", "program": "dft", "energy_above_hull_meV_per_atom": 92, "magnetic_order": "ferromagnetic"}, "run_times": {"this_property": ["The learned potential PET-OMat, first guess at the structure, which DFT may not use (28 atoms): 9 s on 4 vCPUs (AMD EPYC).", "The learned potential PET-OMat, screening and relaxations of candidate slabs, 3 runs (at most 96 atoms): from 51 s to 94 s (both of those: 1 face) on 16 vCPUs (Intel Xeon), summing to 3.9 min.", "r²SCAN relaxation in a fixed cell, 5 runs (spin-polarised, cell with vacuum): from 2.4 min (56 atoms, 25 k-points, 7 steps) to 7.0 min (84 atoms, 20 k-points, 6 steps) on 16 vCPUs (AMD EPYC), summing to 20 min.", "r²SCAN relaxation in a fixed cell (56 atoms, 25 k-points, spin-polarised, cell with vacuum, 8 steps): 10 s on one H100 GPU.", "r²SCAN single point, 3 runs (spin-polarised): from 4.7 min (56 atoms, 49 k-points, cell with vacuum) to 16 min (28 atoms, 539 k-points) on 4 vCPUs, summing to 27 min.", "r²SCAN single point, 3 runs (spin-polarised): from 8 s (56 atoms, 49 k-points, cell with vacuum) to 11 s (84 atoms, 35 k-points, cell with vacuum) on one H100 GPU, summing to 29 s.", "r²SCAN single point, 3 runs (spin-polarised, cell with vacuum): from 3.4 min (56 atoms, 49 k-points) to 15 min (84 atoms, 35 k-points) on 16 vCPUs, summing to 22 min.", "Together these used 14 vCPU-hours and 38 s of an H100.", "These runs were for 6 cuts of its faces together."]}}